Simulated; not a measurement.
{"formula": "LuWO4", "space_group": "P2/c", "property": "lattice thermal conductivity", "of": {"temperature_K": 600}, "method": {"name": "the phonons' Boltzmann equation with three-phonon, four-phonon and isotope scattering but none by spins, and wave-like tunnelling between branches, on forces from r²SCAN+U", "program": "The DFT code, phono3py 4.13 and FourPhonon 1.3, with our own scripts for the force constants", "known_error": "In our test of r²SCAN near 300 K on 7 crystals with such strongly damped phonons, it was typically a factor of 1.4 from the measured value, and mostly too low. None of those was a metal or a magnet, or held hydrogen."}, "notes": ["The crystal is taken as perfectly ordered, and any mixing of its elements on one kind of site, as in a solid solution, would usually lower the conductivity, and greatly if their masses differ widely.", "The conductivity is a mean over directions, for the perfect lattice as it is at 0 K, whether or not that survives to this temperature.", "The force constants were fitted to the forces in 118 randomly displaced supercells, with Born charges found by perturbation theory with PBEsol+U, on the crystal as relaxed in that, with a U of 6.2 eV on W.", "The forces are those of the antiferromagnetic state that was calculated, at 0 K. Heat that the spins carry is left out, and so is their scattering of phonons. That scattering would lower the lattice's part, above all where the spins are disordered. In our test at 300 K, MnF₂, MnO and MnTe, and NiO and Fe₂O₃ with a U, came out at 0.7 to 1.4 times their measured conductivities, but Cr₂O₃ at 3.4 times.", "The strongest bonds set the cubic forces' share, which says little of a loosely held atom.", "The carriers' medians are weighted by the heat that each mode carries, and that of the free path needn't be the product of the other two. These medians follow whichever modes still carry the heat, so more scattering can raise them.", "Branches are counted from the lowest at each wavevector.", "The phonons' mesh has 729 wavevectors, and a listed mode's share of the heat is that of all its equivalent wavevectors together. The modes nearest Γ also stand for the longer waves that the mesh misses, so their shares, and those of the lowest frequencies, depend on the mesh.", "Tunnelling between branches is in the conductivity, and is left out of the shares of the heat and of the medians.", "The grains' walls are taken to scatter every phonon. The values by axis within one grain have the bulk crystal's tunnelling.", "The heat capacity and the diffusivity too are the vibrations' alone.", "Wavevectors q are in the reciprocal axes of the conventional cell.", "The values leave out spin–orbit coupling.", "The remaining notes are on the crystal's structure and ground state.", "The gap in r²SCAN+U may be too narrow, but a U on Mo or W can also open a gap in a crystal that is really a metal.", "The magnetic orders were compared without spin–orbit coupling, which is strong on W, and can change which is lowest.", "r²SCAN+U can choose the wrong magnetic order, or give one to a crystal that really has none.", "A U can give moments to a compound with one d electron that really has none, as it does the metal SrVO₃, and VO₂, whose ions really pair."], "caution": "Some of these results are doubtful; see the notes after them.", "structure": {"cell": {"a": 5.07, "b": 5.38, "c": 5.214, "beta": 96.29}, "sites": [["Lu", "2e", 0, 0.2348, 0.25], ["W", "2f", 0.5, 0.6978, 0.25], ["O", "4g", 0.2422, 0.0838, 0.6012], ["O", "4g", 0.2625, 0.4353, 0.9851]], "relaxed_in": "r²SCAN+U (U = 3 eV on W)", "starting_structure": "a calculated one from the Materials Project"}, "values": {"conductivity_W_per_m_K": 3.4, "conductivity_by_axis_W_per_m_K": {"a": 3.9, "b": 2.5, "c": 3.9}, "principal_conductivities_W_per_m_K": [2.5, 3.6, 4.2], "isotopically_pure_conductivity_W_per_m_K": 3.4, "conductivity_in_100_nm_grains_W_per_m_K": 2.8, "conductivity_by_axis_within_one_100_nm_grain_W_per_m_K": {"a": 3.1, "b": 2.1, "c": 3.1}, "frequency_below_which_heat_is_carried_in_100_nm_grains_cm-1": {"50%": 75, "90%": 423}, "percent_of_heat_by_the_lowest_three_branches_in_100_nm_grains": 64, "lattice_thermal_diffusivity_mm2_per_s": 1.1, "isochoric_heat_capacity_MJ_per_m3_K": 3.25, "heat_carriers": {"median_free_path_nm": 13, "median_speed_km_per_s": 2.6, "median_lifetime_ps": 4.8, "percent_of_heat_capacity_that_carries_half_the_heat": 1.0}, "frequency_below_which_heat_is_carried_cm-1": {"50%": 61, "90%": 345}, "percent_of_heat_by_frequency_cm-1": {"0 to 100": 72, "100 to 200": 12, "200 to 300": 4, "300 to 400": 3, "400 to 500": 2, "500 to 600": 1, "over 600": 5}, "percent_of_heat_by_branch": {"1": 22, "2": 25, "3": 25, "4": 2, "5": 1, "6": 2, "7 to 36": 22}, "modes_that_carry_the_most_heat": [{"branch": 3, "at": "q = (0, 0, 1/9)", "equivalent_wavevectors": 2, "frequency_cm-1": 39, "speed_km_per_s": 5.4, "lifetime_ps": 33, "percent_of_heat": 4.8}, {"branch": 3, "at": "q = (1/9, 0, 0)", "equivalent_wavevectors": 2, "frequency_cm-1": 43, "speed_km_per_s": 5.7, "lifetime_ps": 26, "percent_of_heat": 4.4}, {"branch": 1, "at": "q = (0, 0, 1/9)", "equivalent_wavevectors": 2, "frequency_cm-1": 19, "speed_km_per_s": 2.8, "lifetime_ps": 45, "percent_of_heat": 1.8}, {"branch": 3, "at": "q = (1/9, 0, −1/9)", "equivalent_wavevectors": 2, "frequency_cm-1": 53, "speed_km_per_s": 5.2, "lifetime_ps": 14, "percent_of_heat": 1.7}, {"branch": 2, "at": "q = (1/9, 1/9, 0)", "equivalent_wavevectors": 4, "frequency_cm-1": 29, "speed_km_per_s": 2.8, "lifetime_ps": 22, "percent_of_heat": 1.5}, {"branch": 3, "at": "q = (0, 1/9, 1/9)", "equivalent_wavevectors": 4, "frequency_cm-1": 50, "speed_km_per_s": 4.8, "lifetime_ps": 7.1, "percent_of_heat": 1.4}, {"branch": 3, "at": "q = (1/9, 1/9, 0)", "equivalent_wavevectors": 4, "frequency_cm-1": 53, "speed_km_per_s": 5.1, "lifetime_ps": 5.7, "percent_of_heat": 1.3}, {"branch": 1, "at": "q = (1/9, 0, 0)", "equivalent_wavevectors": 2, "frequency_cm-1": 19, "speed_km_per_s": 2.6, "lifetime_ps": 35, "percent_of_heat": 1.3}], "heat_capacity_weighted_anharmonic_linewidth_percent_of_frequency": 4.6, "cubic_forces_at_classical_thermal_displacements_percent_of_harmonic": 20, "four_phonon_percent_of_heat_carrying_phonons_scattering": 9, "tunnelling_percent_of_conductivity": 14}, "ground_state": {"method": "r²SCAN+U", "program": "dft", "energy_above_hull_meV_per_atom": 9, "magnetic_order": "antiferromagnetic"}, "notes_on_the_results": {"notes": ["The direction of the lowest principal value lies along b.", "The conductivity would be 8% higher without four-phonon scattering, and unchanged in the relaxation-time approximation.", "Our own correction for the longest sound waves, which phono3py's mesh samples poorly, gives 12% of the conductivity.", "Tunnelling isn't calculated again for the mean values without four-phonon scattering, with one isotope of each element and in grains, but is held at 0.48 W/(m K).", "By the fitted force constants, the lowest optical mode at Γ is 106 cm⁻¹, with 84% of its kinetic energy on Lu and 13% on W; and the lowest mode of the waves that double the cell, at q = (0, 1/2, 0), is 63 cm⁻¹, moving the atoms mostly along c, with 61% of its kinetic energy on W and 30% on Lu.", "At 600 K its phonons are strongly damped. Heat then also shifts their frequencies, which is left out, and can change the value by a third or more.", "A separate calculation of its harmonic spectrum, by frozen waves, found no imaginary mode at its own wavevectors.", "The remaining notes are on the crystal's structure and ground state.", "Learned potentials relaxed some other structures of this formula and put them higher, and DFT didn't calculate them, so one may still be lower.", "A U works against bonds between atoms of Mo or W, and favours moments in their place: in our tests with r²SCAN, it removed the pairs of MoO₂'s measured structure, and took the real La₂Mo₂O₇ from 9 to 67 meV per atom above the hull. Here such atoms have moments and lie near enough to bond, so those moments, the structure and any gap may be false, and the crystal may seem more stable than it is."]}, "run_times": {"this_property": ["Drawing of randomly displaced supercells: 2 s on 4 vCPUs (Intel Xeon).", "r²SCAN+U single point, 122 runs (spin-polarised): from 22 s (36 atoms, 12 k-points) to 2.0 min (60 atoms, 16 k-points) on 16 vCPUs (AMD EPYC), summing to 1.7 h.", "PBEsol+U single point, 5 runs (12 atoms, spin-polarised): from 9 s (36 k-points, light settings) to 52 s (72 k-points) on 4 vCPUs (AMD EPYC), summing to 2.6 min.", "PBEsol+U search for the lowest filling of the orbitals, 2 runs (12 atoms, 3×3×3 k-mesh, spin-polarised, light settings): 12 s to 2.1 min each on 4 vCPUs (AMD EPYC).", "PBEsol+U relaxation (12 atoms, 72 k-points, spin-polarised, 7 steps): 18 s on 16 vCPUs (AMD EPYC).", "PBEsol+U single point with band energies, 3 runs (12 atoms, 280 k-points, spin-polarised): from 19 s (bands at 30 k-points) to 28 s (bands at 148 k-points) on 16 vCPUs (AMD EPYC), summing to 66 s.", "PBEsol+U DFPT permittivity and Born charges with their ground state (12 atoms, 108 k-points, 144-point k-mesh for the field's response in a reduced basis, spin-polarised): 2.9 min on 16 vCPUs (AMD EPYC).", "phono3py and FourPhonon, phonon Boltzmann transport with three-phonon scattering and randomly sampled four-phonon processes, after a fit of force constants to given forces (12 atoms, 729 three-phonon q-points): 6.2 min on 16 vCPUs (Intel Xeon).", "Together these used 30 vCPU-hours."]}}